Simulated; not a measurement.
{"formula": "K2MgFeCl6", "space_group": "C2/m", "property": "relaxed structure and formation energy", "method": {"name": "r²SCAN+U (U = 2.5 eV on Fe)", "program": "dft", "known_error": "On oxides and halides with a U in our tests, it missed measured formation enthalpies by 0.03 eV per atom and volumes by 1% on average. Its competing phases and elements may have used any of our builds. Put on one zero, their energies agreed within 0.13 meV per atom in nine of ten, but about one magnetic run in fifty ended in another state."}, "notes": ["A learned potential took the relaxation's first steps, and DFT finished it. No distortion of lower symmetry was looked for, except any that an order of spins or orbitals brings, so the crystal may be unstable against one.", "The hull is built from a list of measured and predicted phases of these elements, in the same method. Most of those were relaxed by a learned potential and then loosely by DFT, which in a few left the potential's cell as it was.", "The energies of the metals with a U, and of O₂, F₂ and Cl₂, each have a shift that is fitted to measured formation enthalpies.", "A label such as Cl1 counts that element's sites, in the structure's order.", "The formation energy is relative to bcc K, hcp Mg, Fe's fitted energy and Cl₂'s fitted energy.", "Our list of phases has no other structure of this formula, so none was compared.", "Its gap is called direct or indirect in the zone of the magnetic cell, which is twice as large as the crystal's primitive cell and folds its bands.", "In our tests on five chlorides and bromides, the gap in r²SCAN with a U was up to 1.5 eV too narrow.", "r²SCAN+U can choose the wrong magnetic order, or give one to a crystal that really has none.", "With a U, an order of the d orbitals can distort a crystal far more than it really does."], "caution": "Some of these results are doubtful; see the notes after them.", "values": {"formation_energy_eV_per_atom": -1.909, "energy_above_hull_meV_per_atom": 24, "band_gap_eV": 3.23, "gap_is_direct": false, "least_direct_gap_eV": 3.36, "density_g_per_cm3": 2.56, "volume_Å3_per_atom": 24.06, "magnetic_order": "antiferromagnetic", "kind_of_order_is_decided_in_this_method": true, "net_moment_μB_per_formula_unit": 0.0, "dimensions_of_bonding": 3, "is_polar": false, "nearest_neighbours_Å": {"Fe–Cl": 2.43, "Mg–Cl": 2.48, "K–Cl": 3.18}, "neighbours": {"K": "12 Cl (8 at 3.18 to 3.45 and 4 at 3.87 to 3.89 Å) [distorted KCl₁₂ cuboctahedron]", "Mg": "6 Cl (2 at 2.48, 2 at 2.51 and 2 at 2.52 Å) [MgCl₆ octahedron]", "Fe": "6 Cl (2 at 2.43, 2 at 2.51 and 2 at 2.56 Å) [FeCl₆ octahedron]", "Cl1": "1 Mg at 2.52 Å, 1 Fe at 2.56 Å and 4 K (2 at 3.43 and 2 at 3.45 Å)", "Cl2": "1 Mg at 2.48 Å, 1 Fe at 2.51 Å and 4 K (2 at 3.18 and 2 at 3.87 Å)", "Cl3": "1 Fe at 2.43 Å, 1 Mg at 2.51 Å and 4 K (2 at 3.20 and 2 at 3.89 Å)"}, "lowest_mixture_of_other_formulas": [{"formula": "KFeCl3", "space_group": "Pnma", "share_of_atoms": 0.5, "formation_energy_eV_per_atom": -1.655, "structure_is_from": "the Materials Project"}, {"formula": "KMgCl3", "space_group": "Pnma", "share_of_atoms": 0.5, "formation_energy_eV_per_atom": -2.209, "structure_is_from": "Alexandria"}], "energy_above_that_mixture_meV_per_atom": 24}, "structure": {"cell": {"a": 9.686, "b": 10.165, "c": 6.862, "beta": 134.59}, "sites": [["K", "4g", 0, 0.2492, 0], ["Mg", "2c", 0, 0, 0.5], ["Fe", "2d", 0, 0.5, 0.5], ["Cl", "4h", 0, 0.2482, 0.5], ["Cl", "4i", 0.198, 0, 0.9977], ["Cl", "4i", 0.3057, 0, 0.6033]], "relaxed_in": "r²SCAN+U (U = 2.5 eV on Fe)", "before_relaxation": {"source": "a calculated one from the Alexandria database", "space_group": "R-3", "cell": {"a": 7.058, "c": 17.115}, "sites": [["K", "6c", 0, 0, 0.2504], ["Mg", "3a", 0, 0, 0], ["Fe", "3b", 0, 0, 0.5], ["Cl", "18f", 0.0024, 0.4528, 0.2494]]}}, "notes_on_the_results": {"notes": ["The crystal's relaxation began in space group R-3 with 10 atoms in the primitive cell, and didn't keep that symmetry.", "Through its 6 Cl, Mg shares corners with 6 Fe. Through its 6 Cl, Fe shares corners with 6 Mg. That count leaves out K.", "Occupations of the d shells' natural orbitals, out of 1 for each spin, with U = 2.5 eV on Fe: Fe, majority 1.00 × 4, 0.99 and minority 0.99, 0.13, 0.08, 0.03 × 2.", "The electrons with a U may settle in several states, and this is the lowest that a search found in this cell. The orbitals with a U have less symmetry than the starting structure, and the atoms were free to follow."]}, "run_times": {"relaxation_and_ground_state": ["The learned potential PET-OMat, first guess at the structure, which DFT may not use (10 atoms): 7 s on 4 vCPUs (Intel Xeon).", "r²SCAN+U single point (10 atoms, 50 k-points, spin-polarised): 29 s on 4 vCPUs (Intel Xeon).", "r²SCAN+U search for the lowest filling of the orbitals, 3 runs (spin-polarised, light settings): from 1.7 min (10 atoms, 18 k-points) to 3.9 min (10 atoms, 16 k-points) on 4 vCPUs (Intel Xeon), summing to 8.2 min.", "r²SCAN+U single point, 17 runs: from 6 s (10 atoms, 3×3×3 k-mesh, light settings) to 3.0 min (10 atoms, 50 k-points, spin-polarised) on 4 vCPUs (Intel Xeon), summing to 14 min.", "r²SCAN+U single point, 5 runs (20 atoms, spin-polarised, light settings): from 13 s to 22 s (both of those: 18 k-points) on 16 vCPUs (Intel Xeon), summing to 87 s.", "r²SCAN+U relaxation, 8 runs (spin-polarised): from 36 s (10 atoms, 48 k-points, 6 steps) to 1.9 min (10 atoms, 50 k-points, 9 steps) on 16 vCPUs (Intel Xeon), summing to 9.1 min.", "r²SCAN+U single point with band energies, 2 runs (20 atoms, 96 k-points, spin-polarised): 47 s (bands at 51 k-points) and 61 s (bands at 88 k-points) on 16 vCPUs (Intel Xeon).", "Together these used 4.8 vCPU-hours."]}}